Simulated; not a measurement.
{"formula": "NaMnZr2F11", "space_group": "C2/m", "property": "magnetic ground state among collinear orders", "method": {"name": "r²SCAN+U (U = 1.7 eV on Mn)", "program": "dft", "known_error": "On oxides and halides with a U in our tests, it told rightly whether a magnet has a net moment or is an antiferromagnet in 158 of 184, missed measured ordered moments by 0.3 μB on average, and gave an order to 10 of 11 that really have none. Its competing phases and elements may have used one too. Put on one zero, their energies agreed within 0.13 meV per atom in nine of ten, but about one magnetic run in fifty ended in another state."}, "notes": ["The moments are spins alone, and a site's is that within a sphere whose radius is about 0.4 of its atom's shortest bond.", "In our tests on five chlorides and bromides, the gap in r²SCAN with a U was up to 1.5 eV too narrow. We have tested no fluoride, whose gap may be several eV too narrow."], "caution": "Some of these results are doubtful; see the notes after them.", "structure": {"cell": {"a": 9.239, "b": 6.816, "c": 7.831, "beta": 116.27}, "sites": [["Na", "2a", 0, 0, 0], ["Mn", "2c", 0, 0, 0.5], ["Zr", "4i", 0.4983, 0, 0.7676], ["F", "2d", 0, 0.5, 0.5], ["F", "4g", 0, 0.3302, 0], ["F", "4i", 0.2544, 0, 0.6506], ["F", "4i", 0.2654, 0, 0.1063], ["F", "8j", 0.0118, 0.209, 0.3057]], "relaxed_in": "r²SCAN+U (U = 1.7 eV on Mn)", "starting_structure": "a measured one from the Crystallography Open Database"}, "values": {"magnetic_order": "antiferromagnetic", "kind_of_order_is_decided_in_this_method": false, "net_moment_μB_per_formula_unit": 0.0, "site_moments_μB": {"Mn": [4.28, -4.28]}, "list_of_orders": [{"order": "the ground state's order (spins opposed in half of the Mn–Mn pairs at 5.74 Å and all at 7.83 Å)", "energy_meV_per_magnetic_atom": -0.5}, {"order": "spins opposed in half of the Mn–Mn pairs at 5.74 Å and none at 7.83 Å", "energy_meV_per_magnetic_atom": -0.5}, {"order": "spins opposed in all of the Mn–Mn pairs at 5.74 Å and all at 7.83 Å", "energy_meV_per_magnetic_atom": -0.1}, {"order": "spins opposed in all of the Mn–Mn pairs at 5.74 Å and none at 7.83 Å", "energy_meV_per_magnetic_atom": -0.1}, {"order": "parallel spins", "energy_meV_per_magnetic_atom": 0}]}, "ground_state": {"method": "r²SCAN+U", "program": "dft", "energy_above_hull_meV_per_atom": 1}, "notes_on_the_results": {"notes": ["By their coarse meshes of k-points, the list's energies can be several meV off.", "The lowest orders that were compared lie within 1 meV per magnetic atom of each other, so in this method the crystal would order only below about 10 K, if at all, unless other pairs of spins couple more strongly.", "The magnetic order is undecided, since the lowest states are too close to rank with confidence. One of them has a net moment of 5.0 μB per formula unit, and the values are for another. Spins are opposed in half of the Mn–Mn pairs at 5.74 Å and in all at 6.82 Å. The spins form alternating (1 1 −1) layers, 4.9 Å apart.", "This is the lowest state found from six collinear starts. The list's distances and energies, per Mn, are from rougher runs with fewer k-points, on the structure relaxed from parallel spins. With the full k-points, and relaxed only where that promised a gain, this state lies 0.5 meV per Mn below parallel spins. Relaxing this order promised next to no gain, so its structure is the one to which the parallel start relaxed. The gap depends on the order: in r²SCAN+U and on the same k-points, another state, with a net moment of 5.0 μB per formula unit, has a gap that is 0.13 eV narrower. The list leaves out further states, from 0.0 up."]}}